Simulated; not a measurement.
{"material": "amorphous Si₃N₄", "defect": "Cr in place of Si", "method": "These results are calculated by density functional theory, in the hybrid HSE06 unless a key names another functional. The film is modelled by 6 periodic cells, with no surface, which were chosen from 32 for a low energy, a wide gap and few dangling bonds. First learned NEP potentials quenched them from the melt at about 20 K/ps and a chosen density, with springs against gas molecules, and the learned PET-MAD-S 1.6 annealed those. r²SCAN then aged each by keeping whichever of over 100 local disturbances lowered it, and r²SCAN+rVV10 relaxed it to zero stress. Plain r²SCAN then relaxed its atoms once more. Each site is a random Si atom of a cell. The film only relaxes about the defect, and isn't melted or annealed with it, so an impurity that was there during growth may be bonded otherwise. Our plane-wave PAW DFT code relaxed each charge at fixed volume and spin, first in r²SCAN (500 eV) from distorted starts and from the neighbouring charges' structures, and then in HSE06 (450 eV) from the best of those, and at some sites also from the bond that two holes make in the cell with nothing added, at Γ. Spin–orbit coupling and zero-point motion are left out. Charged cells have Kumagai and Oba's correction, and vertical levels that of Gake et al., both in our own code, with the film's dielectric constants from perturbation theory in r²SCAN, at Γ in one to three of its cells. A carrier that is trapped away from the defect gets a point charge of its own, even in a neutral cell. Where such a neutral has one pair and no spin, the defect's point charge is shifted by the dipole of the ions' moves. With a distant carrier the correction is rough, and can be off by more than the error stated below.", "known_error": "In our tests, mostly on vacancies, H and main-group guests in oxides and nitrides, a site's thermodynamic level in HSE06 moved by 0.05 eV in VASP at the same structures (root mean square), by 0.2 in a cell four times as large, and by 0.2 with 60% more starts, which moved a mean of six sites by 0.1. Most hardly moved, and a few by 1 eV or more. Those starts moved HSE06's vertical levels by 0.4 eV, and formation energies in both HSE06 and r²SCAN by 0.2, apart from two sites in Si₃N₄. Where we compared them, HSE06's gaps of such cells lay from about 1.5 eV under measured ones (SiO₂ and AlN) to about 1 over (Nb₂O₅), so whether a level near an edge is in a real film's gap isn't settled.", "check_against_measurements": "We found no measured level of an identified defect in an amorphous nitride. In HSE06, eleven vertical levels in amorphous oxides were 0.9 eV from measured absorption, photoemission and detrapping energies (root mean square), which misses our bar of 0.6, though an absorption also has the attraction that these leave out. The error in a change was 1.2 eV, against 2.1 for predicting none. HSE06's thermodynamic levels in two silicate glasses failed against redox potentials in melts: under 80% of pairs were in order, and changes were worse than predicting none. A melt compensates each charge and these cells don't, and the errors follow the defect's charge, by about 1 eV for each unit.", "definitions": "A level is the Fermi level at which two relaxed charges are equal in energy, whatever barrier lies between them. A vertical level keeps the atoms of its first charge, and has no attraction between electron and hole. Each method's edges are its own highest filled and lowest empty levels of the same cell with nothing added. They can be tail states, and they and the film's own traps can lie on the miscoordinated atoms that a fast quench leaves. U is the level at which a charge gains an electron less that at which it loses one. It is given only at sites where every carrier is on or beside the defect, and the spin on the Cr changes in both steps with no bond between anions made or broken, so its mean needn't be the difference of the mean levels. A carrier counts as spread if under about half of it lies in a sphere of 15 atoms' volume. So small a cell can't hold a shallow, hydrogen-like state. A state with no unpaired electron is spin-restricted. Each method has its own state of each charge, which is the lowest that it found before any correction, except that one with a spread carrier has to be 0.7 eV lower to count, and one with a carrier trapped elsewhere 0.5 eV. Charges that weren't tried can be lower, as the film itself can trap further carriers. A bond is any contact within 0.45 Å of the covalent radii's sum that no third atom bridges at over 80°. But two cations, or two anions, that have two N or O neighbours in common count as bonded only if they share a filled orbital near the gap. Formation energies have the Fermi level at the method's own valence edge, and exchange atoms with bcc Cr and Si. They leave out what the glass itself gained, where undoing the defect shows a gain. If the Cr held all the change, its formal valence would be the charge plus 4. An atom's spin or share is that in its Voronoi cell. Where a state lists contacts between the film's cations, two that have an N or O neighbour in common appear only if they share a filled orbital near the gap. A real bond can be missing from that list.", "charges_tried": ["+2", "+1", "0", "−1", "−2"], "site": "3 of 6", "place_angstrom": [9.01, 7.86, 0.9], "bonds_of_the_Si_that_was_there_in_r2scan": "N at 1.72, N at 1.72, N at 1.75, N at 1.76 Å", "the_host_cells_atoms_by_number_of_bonds_in_r2scan": {"N": {"2": 2, "3": 58, "4": 4}, "Si": {"4": 46, "5": 2}}, "structure_before_relaxing_made_from_the_r2scan_host": {"lattice_angstrom": [[10.363, -0.041, -0.136], [-0.044, 10.863, -0.003], [-0.137, -0.004, 10.615]], "positions_angstrom": {"N1": [3.04, 2.51, 8.43], "N2": [-0.09, 9.05, 1.24], "N3": [1.96, 9.87, 6.26], "N4": [-0.07, 11.38, 4.75], "N5": [0.28, 3.41, 8.57], "N6": [6.81, 1.57, 6.49], "N7": [0.49, 6.35, 8.91], "N8": [5.92, 7.85, 3.99], "N9": [4.31, 0.57, 6.84], "N10": [3.05, 3.86, 4.14], "N11": [4.93, 1.54, 4.39], "N12": [10.06, 4.34, 0.41], "N13": [9.51, 6.53, 1.94], "N14": [2.11, 1.58, 4.83], "N15": [7.26, 5.48, 0.38], "N16": [8.99, 7.84, 4.51], "N17": [4.69, 0.67, 9.92], "N18": [4.78, 9.0, 10.05], "N19": [0.64, 0.8, 7.42], "N20": [9.69, 5.72, 6.24], "N21": [2.15, 7.24, 5.91], "N22": [6.83, 2.34, 9.8], "N23": [4.6, 6.34, 0.4], "N24": [0.63, 3.12, 2.92], "N25": [9.13, 1.8, 0.97], "N26": [2.05, 4.66, 6.71], "N27": [8.69, 7.51, 9.84], "N28": [7.23, 5.23, 6.66], "N29": [8.1, 3.93, 2.38], "N30": [4.66, 8.51, 6.81], "N31": [4.69, 3.41, 6.43], "N32": [3.4, 6.92, 8.5], "N33": [0.88, 5.75, 4.14], "N34": [4.54, 5.79, 5.53], "N35": [4.69, 3.61, 0.44], "N36": [1.81, 2.39, 0.62], "N37": [10.05, 8.76, 7.19], "N38": [7.55, 8.2, 1.79], "N39": [2.55, 10.18, 0.77], "N40": [6.65, 3.65, 4.76], "N41": [8.69, -0.62, 2.88], "N42": [6.31, 1.79, 1.8], "N43": [3.6, 1.41, 2.37], "N44": [8.1, 1.71, 3.92], "N45": [7.56, 7.81, 6.54], "N46": [8.73, 0.95, 8.56], "N47": [0.87, 8.62, 3.64], "N48": [9.04, 2.95, 6.47], "N49": [3.75, 7.38, 2.89], "N50": [0.96, 0.48, 2.42], "N51": [7.62, 5.99, 4.08], "N52": [3.59, 9.48, 4.52], "N53": [2.67, 10.45, 8.66], "N54": [5.63, 10.14, 2.57], "N55": [8.56, 5.0, 8.76], "N56": [6.17, 7.05, 8.76], "N57": [2.23, 7.42, 0.35], "N58": [7.39, 10.55, 0.2], "N59": [5.56, 5.2, 2.7], "N60": [2.22, 4.71, 9.71], "N61": [8.18, 10.38, 5.86], "N62": [0.71, 9.08, 9.41], "N63": [2.53, 4.99, 1.76], "N64": [6.62, 9.94, 8.14], "Si65": [9.86, 1.98, 7.73], "Si66": [3.51, 10.14, 10.1], "Si67": [7.54, 6.21, 9.46], "Si68": [3.42, 2.16, 3.93], "Si69": [7.61, 0.29, 7.33], "Si70": [-0.07, 7.1, 3.56], "Si71": [3.61, 1.02, 8.36], "Si72": [1.25, 0.56, 5.87], "Si73": [4.93, 6.43, 3.76], "Si74": [6.28, 8.32, 7.52], "Si75": [5.98, 10.22, 9.72], "Si76": [1.0, 5.84, 5.91], "Si77": [5.22, 0.94, 2.8], "Si78": [3.81, 9.92, 6.21], "Si79": [7.52, 7.58, 3.44], "Si80": [2.05, 8.69, 4.9], "Si81": [8.7, 0.21, 4.36], "Si82": [7.75, 2.52, 5.39], "Si83": [1.98, 3.71, 8.28], "Si84": [2.07, 6.41, 9.5], "Si85": [8.74, 4.54, 7.14], "Si86": [10.15, 4.77, 9.37], "Si87": [2.92, 3.82, 0.46], "Si88": [2.27, 0.89, 1.43], "Si89": [0.0, 9.91, 2.71], "Si90": [6.99, 4.6, 3.44], "Si91": [5.61, 5.08, 0.93], "Si92": [0.8, 1.6, 3.7], "Si93": [5.21, 1.77, 6.05], "Si94": [1.71, 4.5, 3.22], "Si95": [7.26, 9.9, 1.81], "Si96": [1.07, 9.98, 7.97], "Si97": [3.63, 7.11, 6.8], "Si98": [0.2, 2.86, 1.2], "Si99": [5.88, 4.57, 6.0], "Si100": [3.42, 4.32, 5.73], "Si101": [7.94, 2.22, 2.23], "Si102": [5.66, 2.2, 0.15], "Si103": [3.22, 6.58, 1.46], "Si104": [8.75, 5.05, 1.27], "Si105": [8.83, 8.81, 6.04], "Si106": [4.71, 7.31, 9.63], "Si107": [1.38, 8.93, 0.37], "Si108": [10.0, 7.84, 8.69], "Si109": [8.15, 6.4, 5.68], "Si110": [8.03, 1.26, 10.16], "Si111": [4.7, 8.87, 3.36], "Cr112": [9.01, 7.86, 0.9]}}, "gap_in_hse06_ev": 4.19, "gap_in_r2scan_ev": 3.3, "levels": [{"charges": "+2/+1", "above_valence_edge_in_hse06_ev": 0.58, "below_conduction_edge_in_hse06_ev": 3.61, "above_valence_edge_in_r2scan_ev": 0.01}, {"charges": "+1/0", "above_valence_edge_in_hse06_ev": 0.88, "below_conduction_edge_in_hse06_ev": 3.31, "above_valence_edge_in_r2scan_ev": -0.1}, {"charges": "0/−1", "above_valence_edge_in_hse06_ev": 1.46, "below_conduction_edge_in_hse06_ev": 2.72, "above_valence_edge_in_r2scan_ev": 1.19}, {"charges": "−1/−2", "above_valence_edge_in_hse06_ev": 3.47, "below_conduction_edge_in_hse06_ev": 0.72, "above_valence_edge_in_r2scan_ev": 3.05}], "vertical_levels": [{"from_charge": "+2", "to_charge": "+1", "above_valence_edge_in_hse06_ev": 1.46, "below_conduction_edge_in_hse06_ev": 2.72}, {"from_charge": "+1", "to_charge": "+2", "above_valence_edge_in_hse06_ev": -0.29, "below_conduction_edge_in_hse06_ev": 4.48, "notes_on_hse06": ["Here it lies within the valence band."]}, {"from_charge": "+1", "to_charge": "0", "above_valence_edge_in_hse06_ev": 3.02, "below_conduction_edge_in_hse06_ev": 1.17}, {"from_charge": "0", "to_charge": "−1", "above_valence_edge_in_hse06_ev": 2.41, "below_conduction_edge_in_hse06_ev": 1.78}, {"from_charge": "−1", "to_charge": "0", "above_valence_edge_in_hse06_ev": 0.59, "below_conduction_edge_in_hse06_ev": 3.6}, {"from_charge": "−1", "to_charge": "−2", "above_valence_edge_in_hse06_ev": 4.27, "below_conduction_edge_in_hse06_ev": -0.08, "notes_on_hse06": ["Here it lies within the conduction band."]}, {"from_charge": "−2", "to_charge": "−1", "above_valence_edge_in_hse06_ev": 2.62, "below_conduction_edge_in_hse06_ev": 1.57}], "u_by_charge_in_hse06_ev": {"−1": 2.0}, "states_in_hse06": [{"charge": "+2", "unpaired_electrons": 2, "lowest_of_the_charges_tried_at_fermi_levels": "below 0.58 eV", "formation_energy_in_r2scan_ev": 2.58, "correction_included_in_hse06_ev": 0.84, "bonds_of_the_added_Cr": "N at 1.78, N at 1.81, N at 1.81, N at 1.98 Å", "new_bonds_between_anions": ["N2–N13 at 1.45 Å"], "atoms_with_most_spin": [{"atom": "Cr112", "spin": 2.11}], "other_minima": [{"uncorrected_energy_over_this_in_hse06_ev": 0.77, "unpaired_electrons": 2, "carriers": "some trapped elsewhere in the film"}, {"uncorrected_energy_over_this_in_hse06_ev": 1.08, "unpaired_electrons": 2, "carriers": "some trapped elsewhere in the film"}, {"uncorrected_energy_over_this_in_hse06_ev": 2.15, "unpaired_electrons": 0}], "unpaired_electrons_tried_in_either_method": [0, 2], "starts": {"HSE06": 5, "r²SCAN": 18}, "largest_force_ev_per_angstrom": 0.024, "relaxed_positions_of_atoms_that_moved_over_0.15_angstrom": {"N2": [0.05, 8.75, 1.52], "N4": [-0.04, 11.23, 4.65], "N12": [9.84, 4.16, 0.27], "N13": [10.26, 7.34, 1.83], "N15": [7.08, 5.37, 0.13], "N22": [7.06, 2.59, 10.2], "N25": [9.17, 1.68, 1.05], "N27": [8.56, 7.51, 9.61], "N29": [7.87, 3.76, 2.07], "N42": [6.28, 1.59, 1.81], "N47": [0.93, 8.75, 3.86], "N51": [7.89, 5.94, 3.89], "N62": [0.58, 9.19, 9.5], "Si67": [7.46, 6.17, 9.28], "Si70": [0.07, 7.26, 3.71], "Si89": [0.03, 9.96, 2.92], "Si90": [7.06, 4.6, 3.27], "Si101": [7.88, 2.08, 2.27], "Si104": [8.08, 3.97, 0.34], "Si110": [8.13, 1.18, 10.25], "Cr112": [8.85, 7.65, 0.79]}}, {"charge": "+1", "unpaired_electrons": 3, "carriers": "on or beside the defect", "lowest_of_the_charges_tried_at_fermi_levels": "above 0.58 eV and below 0.88 eV", "formation_energy_in_r2scan_ev": 2.59, "correction_included_in_hse06_ev": 0.22, "bonds_of_the_added_Cr": "N at 1.87, N at 1.88, N at 1.89, N at 2.06 Å", "new_bonds_between_anions": ["N2–N13 at 1.47 Å"], "atoms_with_most_spin": [{"atom": "Cr112", "spin": 2.88}], "other_minima": [{"uncorrected_energy_over_this_in_hse06_ev": 0.3, "unpaired_electrons": 3, "carriers": "some trapped elsewhere in the film"}, {"uncorrected_energy_over_this_in_hse06_ev": 0.76, "unpaired_electrons": 1}, {"uncorrected_energy_over_this_in_hse06_ev": 0.81, "unpaired_electrons": 3}, {"uncorrected_energy_over_this_in_hse06_ev": 1.01, "unpaired_electrons": 3, "carriers": "some trapped elsewhere in the film"}, {"uncorrected_energy_over_this_in_hse06_ev": 1.86, "unpaired_electrons": 1, "carriers": "some trapped elsewhere in the film"}], "unpaired_electrons_tried_in_either_method": [1, 3], "starts": {"HSE06": 6, "r²SCAN": 24}, "largest_force_ev_per_angstrom": 0.048, "relaxed_positions_of_atoms_that_moved_over_0.15_angstrom": {"N2": [0.06, 8.71, 1.47], "N12": [9.85, 4.15, 0.27], "N13": [10.2, 7.32, 1.87], "N15": [7.09, 5.39, 0.1], "N22": [7.06, 2.58, 10.2], "N25": [9.17, 1.67, 1.05], "N27": [8.53, 7.51, 9.42], "N29": [7.86, 3.76, 2.06], "N38": [7.43, 8.12, 1.9], "N42": [6.27, 1.6, 1.8], "N47": [0.9, 8.79, 3.87], "N51": [7.87, 5.93, 3.92], "N55": [8.53, 4.85, 8.73], "N56": [6.05, 7.01, 8.64], "Si67": [7.46, 6.17, 9.2], "Si70": [0.05, 7.28, 3.69], "Si90": [7.06, 4.6, 3.27], "Si101": [7.87, 2.08, 2.26], "Si104": [8.08, 3.98, 0.32], "Si110": [8.12, 1.17, 10.25], "Cr112": [8.78, 7.6, 0.68]}}, {"charge": "0", "unpaired_electrons": 2, "carriers": "on or beside the defect", "lowest_of_the_charges_tried_at_fermi_levels": "above 0.88 eV and below 1.46 eV", "formation_energy_in_r2scan_ev": 2.48, "bonds_of_the_added_Cr": "N at 1.82, N at 1.83, N at 1.84, N at 1.85 Å", "atoms_with_most_spin": [{"atom": "Cr112", "spin": 1.91}], "other_minima": [{"uncorrected_energy_over_this_in_hse06_ev": 2.35, "unpaired_electrons": 2}], "unpaired_electrons_tried_in_either_method": [0, 2], "starts": {"HSE06": 2, "r²SCAN": 11}, "largest_force_ev_per_angstrom": 0.037, "relaxed_positions_of_atoms_that_moved_over_0.15_angstrom": {"N27": [8.65, 7.51, 9.66]}}, {"charge": "−1", "unpaired_electrons": 3, "carriers": "on or beside the defect", "lowest_of_the_charges_tried_at_fermi_levels": "above 1.46 eV and below 3.47 eV", "formation_energy_in_r2scan_ev": 3.67, "correction_included_in_hse06_ev": 0.13, "bonds_of_the_added_Cr": "N at 1.90, N at 1.91, N at 1.94, N at 1.96 Å", "atoms_with_most_spin": [{"atom": "Cr112", "spin": 2.77}], "unpaired_electrons_tried_in_either_method": [1, 3], "starts": {"HSE06": 1, "r²SCAN": 14}, "largest_force_ev_per_angstrom": 0.038, "relaxed_positions_of_atoms_that_moved_over_0.15_angstrom": {"N13": [9.43, 6.49, 2.08], "N27": [8.64, 7.53, 9.49], "N38": [7.38, 8.19, 1.94], "Cr112": [8.82, 7.8, 0.76]}}, {"charge": "−2", "unpaired_electrons": 4, "carriers": "on or beside the defect", "lowest_of_the_charges_tried_at_fermi_levels": "above 3.47 eV", "formation_energy_in_r2scan_ev": 6.72, "correction_included_in_hse06_ev": 0.68, "bonds_of_the_added_Cr": "N at 1.99, N at 2.00, N at 2.01, N at 2.02 Å", "atoms_with_most_spin": [{"atom": "Cr112", "spin": 3.49}], "other_minima": [{"uncorrected_energy_over_this_in_hse06_ev": -0.01, "unpaired_electrons": 2, "carriers": "some trapped elsewhere in the film"}, {"uncorrected_energy_over_this_in_hse06_ev": 0.48, "unpaired_electrons": 2}], "unpaired_electrons_tried_in_either_method": [0, 2, 4], "starts": {"HSE06": 3, "r²SCAN": 17}, "largest_force_ev_per_angstrom": 0.025, "relaxed_positions_of_atoms_that_moved_over_0.15_angstrom": {"N2": [0.06, 9.11, 1.19], "N13": [9.41, 6.47, 2.12], "N27": [8.58, 7.56, 9.38], "N38": [7.25, 8.13, 1.88], "N51": [7.48, 5.99, 4.16], "Cr112": [8.89, 7.83, 0.74]}}]}